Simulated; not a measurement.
{"formula": "LiYF4", "space_group": "I4_1/a", "property": "relaxed structure and ground state", "method": {"name": "MS2", "program": "VASP 6.6.1", "in_general": "The crystal is relaxed with density functional theory in VASP, a plane-wave PAW code, using MS2, a meta-GGA functional, with spin. DFT starts from a learned potential's guess (PET-MAD or PET-OMat) where that lies near the starting structure, and from the starting structure too where the guess goes far. A few collinear magnetic orders are tried wherever a moment survives, and the relaxation keeps the starting symmetry unless such an order lowers it. All this is at 0 K, for perfectly ordered crystals, without zero-point energy, spin–orbit coupling, a Hubbard U or long-range dispersion forces. VASP gives the energies, forces and stresses, and our own optimiser moves the atoms and the cell, with the stress corrected for the finite cutoff. In our tests, runs on one structure settled in states up to 0.17 eV per atom apart, and volumes were up to 8% too small."}, "structure": {"origin_choice": 2, "cell": {"a": 5.157, "c": 10.736}, "sites": [["Li", "4a", 0, 0.25, 0.125], ["Y", "4b", 0, 0.25, 0.625], ["F", "16f", 0.1639, 0.0305, 0.7943]], "relaxed_in": "MS2", "starting_structure": "a measured one from the Crystallography Open Database", "before_relaxation": {"space_group": "I4_1/a", "origin_choice": 2, "cell": {"a": 5.164, "c": 10.741}, "sites": [["Li", "4a", 0, 0.25, 0.125], ["Y", "4b", 0, 0.25, 0.625], ["F", "16f", 0.1645, 0.0317, 0.7937]]}}, "values": {"volume_Å3_per_atom": 11.9, "density_g_per_cm3": 4.0, "formation_energy_eV_per_atom": -3.763, "band_gap_eV": 8.46, "least_direct_gap_eV": 8.51, "magnetic_order": "none"}, "measured": ["Measured at an unlisted temperature: a = 5.164 Å and c = 10.741 Å (Garcia and Ryan, Acta Crystallographica C, 1993; COD 2001129). The relaxed volume is 0.3% smaller. In the measured cell, the relaxed fractional coordinates put every atom within 0.01 Å of its measured place."], "notes_on_the_results": {"notes": ["Relaxed LiYF₄: space group I4_1/a, 12 atoms in the primitive cell, 11.90 Å³ per atom, 4.00 g/cm³", "Neighbours: Li has 4 F at 1.89 Å [LiF₄ tetrahedron, angles 102 to 125°]. Y has 8 F (4 at 2.24 and 4 at 2.30 Å) [YF₈ triangular dodecahedron]. F has 1 Li at 1.89 Å and 2 Y at 2.24 and 2.30 Å. The shortest Li–Y distance is 3.65 Å, Li–Li 3.72 Å and Y–Y 3.72 Å.", "Formation energy: −3.763 eV per atom, from bcc Li (space group Im-3m), hcp Y (space group P6_3/mmc, ferromagnetic in MS2, unlike the real metal) and F₂ molecules.", "Magnetism: no moments survive from a start with parallel spins.", "Band gap (MS2): 8.46 eV, indirect, from the zone-boundary point k = (0, 0, 1) to Γ. The least direct gap is 8.51 eV, at Γ. Here k is in the reciprocal axes of the conventional cell."]}, "run_times": {"this_calculation": ["VASP, MS2 single point, 2 runs (12 atoms): 2.9 min (32 k-points, spin-polarised, light settings) and 3.3 min (128 k-points) on 4 vCPUs (AMD EPYC).", "The learned potential PET-OMat, finite-difference Hessian to precondition DFT's relaxation (12 atoms): 10 s on 4 vCPUs (AMD EPYC).", "VASP, MS2 relaxation (12 atoms, 32 k-points, 3 steps): 2.3 min on 16 vCPUs (AMD EPYC).", "VASP, MS2 single point with band energies (12 atoms, 75 k-points, bands at 86 k-points): 2.4 min on 16 vCPUs (AMD EPYC).", "Together these used 1.7 vCPU-hours."]}}